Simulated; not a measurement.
{"formula": "La2ThPN5", "space_group": "I4/mcm", "property": "electric field gradients and quadrupole couplings", "method": {"name": "r²SCAN", "program": "dft", "known_error": "In our tests on 74 crystals, 83 quadrupole couplings of various elements lay typically 10% from the measured ones, and within 25% four times in five, though small ones can be far off."}, "notes": ["The gradients are for atoms at rest. Vzz is the tensor's principal value of largest size. A coupling is the size of eQVzz/h, for the isotope's tabulated quadrupole moment Q (Stone, IAEA, INDC(NDS)-0833, 2021). A site's number counts its element's sites in the structure's order.", "Spin–orbit coupling is left out, which can move the gradients at and beside Th. In our tests it moved some heavy elements' by next to nothing, and Bi's in Bi₂Se₃ by over half.", "We haven't compared a gradient at Th with measurement, so the known error doesn't cover it.", "The remaining notes are on the crystal's structure and ground state.", "The gap in r²SCAN is typically 20 to 30% too narrow, by our tests."], "values": {"sites": {"La": {"Vzz_1e21_V_per_m2": -19.3, "asymmetry": 0.08, "isotope": "139La", "quadrupole_coupling_size_MHz": 96.1, "highest_NQR_line_MHz": 20.6}, "Th": {"Vzz_1e21_V_per_m2": -6.07, "asymmetry": 0.0, "isotope": "229Th", "quadrupole_coupling_size_MHz": 457, "highest_NQR_line_MHz": 137}, "P": {"Vzz_1e21_V_per_m2": -0.84, "asymmetry": 0.0}, "N1": {"Vzz_1e21_V_per_m2": 3.1, "asymmetry": 0.0, "Vzz_axis": "along c (towards a neighbouring Th)", "isotope": "14N", "quadrupole_coupling_size_MHz": 1.53, "highest_NQR_line_MHz": 1.15}, "N2": {"Vzz_1e21_V_per_m2": -1.77, "asymmetry": 0.48, "Vzz_axis": "at 86° to its shortest bond (to P)", "isotope": "14N", "quadrupole_coupling_size_MHz": 0.874, "highest_NQR_line_MHz": 0.76}}}, "structure": {"cell": {"a": 6.755, "c": 11.035}, "sites": [["La", "8h", 0.1756, 0.6756, 0], ["Th", "4a", 0, 0, 0.25], ["P", "4b", 0, 0.5, 0.25], ["N", "4c", 0, 0, 0], ["N", "16l", 0.1379, 0.6379, 0.34]], "relaxed_in": "r²SCAN", "starting_structure": "a calculated one from the Alexandria database"}, "ground_state": {"method": "r²SCAN", "program": "dft", "energy_above_hull_meV_per_atom": 1, "magnetic_order": "none"}, "notes_on_the_results": {"notes": ["By Löwdin's projections, N1's p orbital along the axis of Vzz holds 1.33 electrons, and the two across it 1.40 each on average; N2's p orbital along the axis of Vzz holds 1.49 electrons, and the two across it 1.41 each on average. These counts move charge from anions to cations, so they compare only between sites with like neighbours, and to about 0.03 electron. In our tests an imbalance of under 0.2 electron followed the gradient poorly."]}, "run_times": {"this_property": ["r²SCAN single point with electric field gradients (18 atoms, 144 k-points): 12 s on 4 vCPUs (Intel Xeon).", "r²SCAN single point (18 atoms, 144 k-points): 32 s on 4 vCPUs (Intel Xeon).", "Together these used 2.9 vCPU-minutes."]}}